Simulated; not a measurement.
{"formula": "Li2SiF6", "space_group": "P321", "property": "phonon spectrum", "method": {"name": "harmonic phonons by finite displacements in r²SCAN", "program": "The DFT code for the forces and phonopy 4.13 for the interpolation, with our own scripts for the force constants and sums", "known_error": "In our tests of r²SCAN on insulators without moments, the highest optical frequency at Γ, without any longitudinal shift, was typically 1.3% from the measured one (91 crystals) and the entropy at 298 K 1.2% (62), with nine in ten within about 6 and 4%, but one soft polar mode was 30% too low."}, "notes": ["The force constants are from frozen waves at 6 distinct wavevectors, on a superlattice that is at least 16 Å across.", "The LO–TO splitting is from Born charges and ε∞ found by perturbation theory with r²SCAN.", "The optical frequencies at Γ are without the shift of the longitudinal modes.", "The sums over the modes are given whether or not the crystal survives to each temperature, and leave out anharmonicity and thermal expansion.", "An instability between the calculated wavevectors could be missed, as could a weak one to a uniform strain.", "The Debye temperature is that of a Debye spectrum with the same mean frequency, and can lie far from the usual one, which rests on the sound waves.", "The dispersion's lines are in the reciprocal axes of the conventional cell, and run from Γ up to the wave that doubles the primitive cell. A point with * is interpolated, which is least sure for the lowest branches, and can make a real mode imaginary. At ζ = 0 the longitudinal modes have their shift for that direction.", "The remaining notes are on the crystal's structure and ground state.", "The gap of a halide in r²SCAN is typically 25 to 35% too narrow, by our tests."], "values": {"has_imaginary_modes": false, "highest_frequency_cm-1": 847, "optical_frequencies_at_gamma_cm-1": [95, 101, 112, 112, 121, 133, 138, 138, 147, 147, 152, 152, 159, 159, 174, 226, 226, 246, 272, 277, 277, 278, 282, 282, 294, 294, 304, 304, 311, 311, 314, 318, 318, 323, 325, 328, 335, 335, 371, 371, 399, 406, 406, 408, 408, 415, 416, 416, 418, 447, 456, 460, 466, 478, 483, 483, 490, 490, 495, 495, 501, 501, 525, 525, 537, 537, 662, 664, 677, 701, 708, 717, 717, 738, 796, 796, 802, 802], "highest_longitudinal_frequency_at_gamma_cm-1": 847, "frequencies_at_zone_boundary_cm-1": {"M": [64, 69, 80, 80, 92, 107, 113, 121, 126, 127, 131, 144, 147, 150, 154, 157, 162, 172, 225, 242, 246, 277, 279, 280, 281, 288, 289, 290, 294, 295, 300, 305, 306, 310, 319, 325, 331, 334, 337, 342, 350, 364, 382, 393, 397, 403, 413, 415, 415, 420, 420, 441, 450, 450, 462, 465, 467, 480, 484, 493, 508, 511, 514, 515, 515, 524, 529, 537, 541, 664, 665, 679, 701, 713, 721, 737, 743, 747, 833, 837, 841], "A": [89, 89, 117, 117, 130, 130, 134, 135, 138, 140, 140, 144, 153, 153, 154, 156, 156, 175, 224, 224, 253, 253, 254, 260, 260, 271, 271, 271, 292, 303, 303, 307, 307, 309, 315, 327, 327, 328, 355, 355, 362, 367, 367, 382, 383, 399, 409, 409, 414, 414, 423, 423, 428, 432, 481, 481, 490, 492, 492, 492, 493, 506, 506, 515, 515, 534, 534, 543, 543, 661, 662, 676, 725, 725, 738, 751, 751, 758, 758, 794, 823], "L": [103, 108, 112, 116, 116, 123, 128, 130, 131, 141, 147, 148, 149, 156, 158, 158, 165, 170, 228, 237, 238, 253, 253, 257, 265, 268, 271, 281, 283, 290, 306, 308, 311, 314, 316, 318, 330, 330, 336, 345, 346, 366, 370, 389, 394, 401, 403, 406, 413, 414, 419, 420, 436, 440, 481, 486, 486, 490, 491, 498, 500, 503, 504, 513, 528, 532, 541, 542, 553, 661, 662, 677, 725, 727, 733, 738, 750, 759, 765, 801, 806]}, "dispersion_cm-1": {"(ζ, 0, 0)": {"ζ = 0": [0, 0, 0, 95, 101, 112, 112, 121, 133, 138, 139, 147, 147, 152, 152, 159, 159, 174, 226, 236, 246, 272, 277, 278, 278, 282, 290, 294, 295, 304, 305, 311, 314, 318, 318, 323, 325, 328, 335, 335, 341, 371, 399, 406, 406, 408, 408, 415, 415, 416, 418, 447, 452, 456, 460, 466, 478, 483, 483, 490, 490, 495, 495, 501, 517, 525, 525, 537, 541, 662, 664, 677, 701, 708, 717, 738, 796, 796, 802, 802, 847], "ζ = 1/4*": [34, 40, 69, 89, 95, 110, 115, 116, 122, 128, 140, 142, 146, 154, 157, 159, 166, 170, 225, 238, 247, 275, 277, 279, 281, 283, 289, 292, 294, 300, 303, 308, 310, 315, 320, 322, 330, 330, 337, 338, 343, 369, 392, 397, 403, 406, 410, 414, 416, 417, 424, 443, 450, 454, 460, 464, 473, 481, 486, 491, 498, 503, 506, 511, 516, 523, 525, 537, 541, 662, 665, 678, 702, 709, 722, 732, 765, 768, 823, 826, 845], "ζ = 1/2": [64, 69, 80, 80, 92, 107, 113, 121, 126, 127, 131, 144, 147, 150, 154, 157, 162, 172, 225, 242, 246, 277, 279, 280, 281, 288, 289, 290, 294, 295, 300, 305, 306, 310, 319, 325, 331, 334, 337, 342, 350, 364, 382, 393, 397, 403, 413, 415, 415, 420, 420, 441, 450, 450, 462, 465, 467, 480, 484, 493, 508, 511, 514, 515, 515, 524, 529, 537, 541, 664, 665, 679, 701, 713, 721, 737, 743, 747, 833, 837, 841]}, "(ζ, ζ, 0)": {"ζ = 0": [0, 0, 0, 95, 101, 112, 112, 121, 133, 138, 139, 147, 147, 152, 152, 159, 159, 174, 226, 236, 246, 272, 277, 278, 278, 282, 290, 294, 295, 304, 305, 311, 314, 318, 318, 323, 325, 328, 335, 335, 341, 371, 399, 406, 406, 408, 408, 415, 415, 416, 418, 447, 452, 456, 460, 466, 478, 483, 483, 490, 490, 495, 495, 501, 517, 525, 525, 537, 541, 662, 664, 677, 701, 708, 717, 738, 796, 796, 802, 802, 847], "ζ = 1/3*": [72, 76, 76, 85, 85, 86, 119, 119, 137, 141, 141, 141, 144, 151, 151, 158, 158, 159, 223, 246, 246, 279, 279, 282, 284, 284, 285, 292, 292, 293, 303, 303, 308, 311, 311, 324, 334, 337, 337, 349, 349, 369, 389, 389, 397, 403, 403, 409, 418, 420, 420, 439, 447, 447, 461, 464, 464, 489, 489, 489, 511, 514, 514, 516, 521, 526, 526, 539, 539, 665, 665, 679, 708, 708, 718, 737, 740, 740, 836, 841, 841], "ζ = 1/2": [64, 69, 80, 80, 92, 107, 113, 121, 126, 127, 131, 144, 147, 150, 154, 157, 162, 172, 225, 242, 246, 277, 279, 280, 281, 288, 289, 290, 294, 295, 300, 305, 306, 310, 319, 325, 331, 334, 337, 342, 350, 364, 382, 393, 397, 403, 413, 415, 415, 420, 420, 441, 450, 450, 462, 465, 467, 480, 484, 493, 508, 511, 514, 515, 515, 524, 529, 537, 541, 664, 665, 679, 701, 713, 721, 737, 743, 747, 833, 837, 841]}, "(0, 0, ζ)": {"ζ = 0": [0, 0, 0, 95, 101, 112, 112, 121, 133, 138, 138, 147, 147, 152, 152, 159, 159, 176, 226, 226, 260, 272, 277, 277, 282, 282, 294, 294, 300, 304, 304, 311, 311, 314, 318, 318, 323, 326, 335, 335, 371, 371, 390, 400, 406, 406, 408, 408, 415, 416, 416, 418, 447, 460, 466, 473, 483, 483, 486, 490, 490, 495, 495, 501, 501, 525, 525, 537, 537, 662, 666, 677, 701, 717, 717, 737, 796, 796, 802, 802, 845], "ζ = 1/4": [53, 55, 91, 113, 118, 120, 120, 133, 136, 138, 140, 140, 144, 149, 155, 158, 159, 177, 224, 225, 255, 259, 269, 271, 274, 277, 280, 284, 290, 298, 300, 307, 312, 316, 319, 324, 324, 328, 345, 345, 364, 375, 376, 392, 404, 408, 409, 410, 411, 414, 418, 421, 424, 436, 482, 484, 484, 486, 492, 492, 493, 496, 500, 505, 511, 528, 529, 533, 547, 662, 662, 677, 716, 720, 721, 764, 774, 777, 781, 783, 838], "ζ = 1/2": [89, 89, 117, 117, 130, 130, 134, 135, 138, 140, 140, 144, 153, 153, 154, 156, 156, 175, 224, 224, 253, 253, 254, 260, 260, 271, 271, 271, 292, 303, 303, 307, 307, 309, 315, 327, 327, 328, 355, 355, 362, 367, 367, 382, 383, 399, 409, 409, 414, 414, 423, 423, 428, 432, 481, 481, 490, 492, 492, 492, 493, 506, 506, 515, 515, 534, 534, 543, 543, 661, 662, 676, 725, 725, 738, 751, 751, 758, 758, 794, 823]}}, "density_of_states": {"bin_width_cm-1": 50, "percent_of_modes": [0, 3, 12, 6, 3, 11, 13, 5, 11, 8, 10, 0, 0, 4, 6, 2, 3]}, "mean_frequency_cm-1": 381, "mean_frequency_by_element_cm-1": {"Li": 336, "Si": 568, "F": 364}, "debye_temperature_of_the_mean_frequency_K": 730, "widest_gap_cm-1": 108, "branch_groups": [{"branches": 18, "range_cm-1": [0, 177], "kinetic_energy_percent": {"F": 86, "Si": 11}}, {"branches": 51, "range_cm-1": [223, 553], "kinetic_energy_percent": {"F": 64, "Li": 33}}, {"branches": 2, "range_cm-1": [661, 666], "kinetic_energy_percent": {"F": 98}}, {"branches": 1, "range_cm-1": [676, 679], "kinetic_energy_percent": {"F": 96}}, {"branches": 9, "range_cm-1": [701, 847], "kinetic_energy_percent": {"Si": 60, "F": 36}}], "zero_point_energy_meV_per_atom": 70.8, "vibrational_free_energy_meV_per_atom": {"50 K": 71, "100 K": 70, "200 K": 62, "298 K": 47, "600 K": -33, "1000 K": -193}, "vibrational_entropy_J_per_K_mol_atoms": {"50 K": 0.9, "100 K": 3.8, "200 K": 11.0, "298 K": 17.6, "600 K": 32.3, "1000 K": 44.4}, "isochoric_heat_capacity_J_per_K_mol_atoms": {"50 K": 2.2, "100 K": 6.7, "200 K": 14.4, "298 K": 18.6, "600 K": 22.9, "1000 K": 24.2}, "isochoric_specific_heat_at_298_K_J_per_g_K": 1.07, "mean_on_site_force_constant_N_per_m": {"Li": 51, "Si": 650, "F": 190}, "rms_displacement_along_one_axis_at_298_K_Å": {"Li": 0.127, "Si": 0.082, "F": 0.104}, "rms_displacement_along_one_axis_at_0_K_Å": {"Li": 0.09, "Si": 0.044, "F": 0.06}, "rms_displacement_by_axis_at_298_K_Å": {"Li": {"c": 0.13, "perpendicular to c": 0.125}, "Si": {"c": 0.087, "perpendicular to c": 0.08}, "F": {"c": 0.108, "perpendicular to c": 0.103}}}, "structure": {"cell": {"a": 8.164, "c": 4.505}, "sites": [["Li", "3e", 0.3681, 0, 0], ["Li", "3f", 0.7028, 0, 0.5], ["Si", "1a", 0, 0, 0], ["Si", "2d", "1/3", "2/3", 0.5114], ["F", "6g", 0.0943, 0.197, 0.7869], ["F", "6g", 0.1372, 0.5823, 0.7261], ["F", "6g", 0.2261, 0.4697, 0.2972]], "relaxed_in": "r²SCAN", "starting_structure": "a calculated one from the Materials Project"}, "ground_state": {"method": "r²SCAN", "program": "dft", "energy_above_hull_meV_per_atom": 0, "magnetic_order": "none"}, "notes_on_the_results": {"notes": ["The zone's boundary is listed only where a wave doubles the cell. The softest mode there has 75% of its kinetic energy on F and 18% on Si, and moves the atoms mostly along c."]}, "run_times": {"this_property": ["r²SCAN single point (27 atoms, 96 k-points): 34 s on 4 vCPUs (Intel Xeon).", "r²SCAN single point, 182 runs: from 7 s (27 atoms, 96 k-points) to 2.5 min (108 atoms, 24 k-points) on 16 vCPUs, summing to 2.2 h.", "r²SCAN DFPT permittivity and Born charges with their ground state (27 atoms, 36 k-points, further k-points of its own for the field's response): 14 s on 16 vCPUs (AMD EPYC).", "phonopy, phonon spectrum and thermal properties from given force constants (27 atoms): 11 s on 4 vCPUs (AMD EPYC).", "phonopy, phonon density of states from given force constants (27 atoms): 5 s on 4 vCPUs (AMD EPYC).", "phonopy, phonon dispersion from given force constants (27 atoms): 2 s on 4 vCPUs (AMD EPYC).", "Together these used 36 vCPU-hours."]}}